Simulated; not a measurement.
{"formula": "Sr6InCr(BO3)6", "space_group": "R-3", "property": "electronic permittivity and Born charges", "method": {"name": "HSE06 perturbation theory, with the ions held, on the structure from r²SCAN+U (U = 1 eV on Cr), in its magnetic order", "program": "dft", "known_error": "In our tests of HSE06 on 15 magnetic insulators, beside four in which it gave no value or didn't finish, the electronic permittivity was typically 6% from the measured one, and no crystal's mean error was much over 10%, except in two compounds of Eu, whose values were 20 and 51% too high."}, "notes": ["The indices and the reflectance, at normal incidence, hold well below the gap and above the vibrations, and the polarisability is by Clausius and Mossotti's relation. A single permittivity is a mean over directions, and the single index and the reflectance follow from the mean electronic permittivity. The principal indices are listed lowest first, and the birefringence is their spread.", "Tensors have x along a and y in the plane of a and b, and a Born tensor is that of the atom at its site's listed position, with a row for each direction of the field. An element's sites are numbered in the structure's order.", "The structure's stability wasn't tested in HSE06.", "The remaining notes are on the crystal's structure and ground state.", "In our tests on oxides, the gap in r²SCAN with a U missed measured ones by 0.5 eV on average, and was about as often too wide as too narrow.", "r²SCAN+U can choose the wrong magnetic order, or give one to a crystal that really has none."], "caution": "The crystal's structure or ground state is in some doubt; see the notes after the results.", "structure": {"cell": {"a": 12.094, "c": 9.091}, "sites": [["Sr", "18f", 0.0408, 0.472, 0.3052], ["In", "3a", 0, 0, 0], ["Cr", "3b", 0, 0, 0.5], ["B", "18f", 0.0563, 0.1894, 0.2378], ["O", "18f", 0.0092, 0.2639, 0.1877], ["O", "18f", 0.0286, 0.8737, 0.1463], ["O", "18f", 0.0454, 0.1576, 0.3855]], "relaxed_in": "r²SCAN+U (U = 1 eV on Cr)", "starting_structure": "a calculated one from the Materials Cloud three-dimensional crystals database, as copied in the data set Massive Atomic Diversity"}, "values": {"electronic_permittivity": 3.07, "refractive_index": 1.75, "principal_refractive_indices": [1.74, 1.74, 1.779], "birefringence": 0.039, "reflectance_below_the_gap": 0.075, "electronic_polarisability_Å3_per_formula_unit": 37.5, "electronic_permittivity_tensor": [[3.03, 0, 0], [0, 3.03, 0], [0, 0, 3.16]], "born_charges_e": [{"site": "Sr", "mean": 2.53, "tensor": [[2.63, 0.25, 0.04], [0.23, 2.58, 0.05], [0.09, -0.1, 2.36]]}, {"site": "In", "mean": 3.29, "tensor": [[3.01, -0.15, 0], [0.15, 3.01, 0], [0, 0, 3.85]]}, {"site": "Cr", "mean": 3.15, "tensor": [[2.98, -0.09, 0], [0.09, 2.98, 0], [0, 0, 3.49]]}, {"site": "B", "mean": 2.12, "tensor": [[2.07, -0.8, -0.07], [-0.96, 1.46, -0.58], [-0.32, -0.35, 2.82]]}, {"site": "O1", "mean": -1.91, "tensor": [[-2.08, 0.43, -0.22], [0.61, -1.95, 0.35], [-0.23, 0.27, -1.71]]}, {"site": "O2", "mean": -1.89, "tensor": [[-1.99, -0.08, -0.31], [-0.11, -1.65, -0.11], [-0.43, -0.17, -2.04]]}, {"site": "O3", "mean": -1.91, "tensor": [[-1.43, 0.18, -0.21], [0.13, -1.64, 0.68], [-0.11, 0.65, -2.66]]}]}, "ground_state": {"method": "r²SCAN+U", "program": "dft", "energy_above_hull_meV_per_atom": 0, "magnetic_order": "ferromagnetic", "kind_of_order_is_decided_in_this_method": false}, "notes_on_the_results": {"notes": ["The remaining notes are on the crystal's structure and ground state.", "The magnetic order is undecided, since the lowest states are too close to rank with confidence. The spins lie 7.6 Å or more apart and hardly couple, so they would be paramagnetic at all but the lowest temperatures.", "The gap depends on the order: in r²SCAN+U and on the same k-points, another state, with opposed spins and no net moment, has a gap that is 0.09 eV wider."]}, "run_times": {"this_property": ["HSE06 single point (32 atoms, 2×2×2 k-mesh, spin-polarised): 31 s on 16 vCPUs (AMD EPYC).", "HSE06 DFPT permittivity and Born charges with their ground state (32 atoms, 2×2×2 k-mesh, spin-polarised): 6.7 min on 32 vCPUs (AMD EPYC).", "Together these used 3.7 vCPU-hours."]}}